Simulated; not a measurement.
{"formula": "Y3RhTe", "space_group": "P2_1/m", "property": "orbital make-up of the electronic states", "method": {"name": "r²SCAN+rVV10, with Löwdin's projections of the states", "program": "our DFT code", "known_error": "In our tests on 61 crystals, our DFT code and VASP agreed within 0.05 eV on a centre and 1 point on a share nine times in ten, but another choice of orbitals often changes a share by 10 to 60% of itself, and typically moves a centre by 0.1 eV, or by 0.3 for an early metal's d and 0.7 for a metal's p."}, "notes": ["Our DFT code projects the states on free atoms' orbitals, made orthogonal by Löwdin's method, and our own script averages over energy, so counts and shares are approximate.", "A shell's centre is the mean energy of the middle 80% of its filled states, over all its element's atoms, and its marks are the means around their 10% and 90% points. Its count includes its share of the bonds, so a formally empty shell has one too.", "Energies are from the Fermi level, and states are counted down to −12 eV, or −17 for Y 4d, Te 5s and Te 5p. A shell may have gaps between its marks, so its centre is a mean and needn't be a level. Weight in a distant band can pull a mark far out, and the centre too.", "Densities of states are of both spins, and are converged to about 5%, except beside narrow peaks and in dips. Those at the Fermi level are averaged over about 0.1 eV, so beside a steep edge they take in its tail.", "The rest of the states lies in shells that aren't named, such as most elements' outer s, or in no orbital, as between the atoms. Most metals' empty p shells aren't projected on, so their neighbours' counts and shares take in part of that weight.", "The d shell of Y is wide enough to take in part of the neighbours' states, so its weight in the filled states and at the Fermi level can be too high.", "These states are calculated without spin–orbit coupling, which would split Te 5p."], "values": {"filled_shells": {"Y 4d": {"electrons_per_atom": 2.0, "centre_eV": -2.01, "lower_mark_eV": -4.7, "upper_mark_eV": -0.2}, "Rh 4d": {"electrons_per_atom": 8.4, "centre_eV": -2.6, "lower_mark_eV": -3.1, "upper_mark_eV": -2.1}, "Te 5s": {"electrons_per_atom": 1.7, "centre_eV": -12.12, "lower_mark_eV": -12.4, "upper_mark_eV": -10.8}, "Te 5p": {"electrons_per_atom": 4.6, "centre_eV": -3.79, "lower_mark_eV": -4.9, "upper_mark_eV": -2.1}}, "states_at_the_fermi_level_per_eV_per_atom": 0.66, "mean_states_per_eV_per_atom_in_ranges_from_the_fermi_level": {"−1.5 to 0 eV": 0.51, "−0.3 to 0 eV": 0.71, "0 to 0.3 eV": 0.64, "0 to 1.5 eV": 0.89}, "shares_at_the_fermi_level_percent": {"Y 4d": 73, "Rh 4d": 5, "Te 5p": 3, "Te 5s": 1, "the rest": 18}, "states_at_the_fermi_level_per_eV_per_atom_of_its_element": {"Y 4d": 0.81, "Rh 4d": 0.18, "Te 5s": 0.017, "Te 5p": 0.09}}, "structure": {"cell": {"a": 8.533, "b": 3.87, "c": 8.696, "beta": 89.01}, "sites": [["Y", "2e", 0.092, 0.25, 0.145], ["Y", "2e", 0.665, 0.25, 0.1471], ["Y", "2e", 0.8349, 0.25, 0.5051], ["Rh", "2e", 0.109, 0.25, 0.7266], ["Te", "2e", 0.6131, 0.25, 0.7966]], "relaxed_in": "r²SCAN+rVV10", "starting_structure": "a calculated one from the Alexandria database"}, "ground_state": {"method": "r²SCAN+rVV10", "program": "our DFT code", "energy_above_hull_meV_per_atom": 126, "magnetic_order": "none"}, "notes_on_the_results": {"notes": ["Within 1.5 eV of the Fermi level the density of states, per eV and atom and averaged over about 0.1 eV, is highest (1.16) at +1.35 eV. Within 1.5 eV of the Fermi level it is lowest (0.18) at −1.35 eV."]}, "run_times": {"this_property": ["Our DFT code, r²SCAN+rVV10 single point with density of states (10 atoms, 144 k-points, 1,088-point k-mesh for the density of states): 56 s on 16 vCPUs (Intel Xeon)."]}}